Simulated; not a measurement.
{"formula": "Ni3Cu2", "space_group": "R-3m", "property": "altermagnetism and spin splitting", "method": {"name": "r²SCAN", "program": "dft", "known_error": "Its classing of a given order agreed with a second analysis for all 137 antiferromagnets in our tests, so it is as sure as the calculated order and structure."}, "notes": ["These values belong to the calculated collinear order, which may well not be the real one, and another order would have others.", "The remaining notes are on the crystal's structure and ground state.", "r²SCAN can give a metal moments that are too large, or that the real one lacks, and can choose the wrong order."], "caution": "The crystal's structure or ground state is in some doubt; see the notes after the results.", "values": {"is_altermagnet": false, "largest_spin_moment_within_a_sphere_μB": 0.8}, "structure": {"cell": {"a": 2.482, "c": 30.509}, "sites": [["Ni", "3a", 0, 0, 0], ["Ni", "6c", 0, 0, 0.3984], ["Cu", "6c", 0, 0, 0.2009]], "relaxed_in": "r²SCAN", "starting_structure": "a calculated one from the Alexandria database"}, "ground_state": {"method": "r²SCAN", "program": "dft", "energy_above_hull_meV_per_atom": 20, "magnetic_order": "antiferromagnetic", "kind_of_order_is_decided_in_this_method": false}, "notes_on_the_results": {"notes": ["In the calculated order, spins are parallel out to 6.07 Å, and opposed in all of the Ni2–Ni2 pairs at 6.20 Å and in none at 6.52 Å. An element's sites are numbered as they come in the structure. The real crystal's pattern can be another.", "It isn't an altermagnet, since a translation takes one spin's atoms to the other's, which makes the two spins' bands the same at every k-point. None of the orders that were searched is one.", "The remaining notes are on the crystal's structure and ground state.", "The magnetic order is undecided, since the lowest states are too close to rank with confidence."]}}